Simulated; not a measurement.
{"material": "amorphous Sr₀.₆Sm₀.₄O₁.₂ on GaN", "family": "amorphous insulators on GaN and silicon carbide", "design": {"channel": "GaN", "host": "Sr", "guest": "Sm", "share": 0.4, "nitrogen": 0}, "what": "one cell of amorphous Sr₀.₆Sm₀.₄O₁.₂", "formula": "Sm18Sr27O54", "method": "Quenched from the melt with the learned potential PET-MAD, which also gave the vibrations, and relaxed with its cell in r²SCAN (our DFT code). The gap with vibrations is from one snapshot, so its difference from the gap at rest is noisy. A gap is at Γ. It passes over one filled level for every 20 anions, and up to as many empty ones that are spread over fewer than ten atoms. The optical permittivity is from r²SCAN in VASP.", "check_against_measurements": {"summary": "Barriers for holes were compared with 18 photoemission values from three groups, mostly of simple oxides on GaN. A change of insulator within one group's values was 0.63 eV off, against 1.03 eV for predicting no change, but among the metal oxides alone it was hardly better than predicting no change. Barriers for electrons failed the same check (1.6 eV off, no better than no change), and oxynitrides, the interface's own dipole and the other properties are unchecked.", "properties": {"barrier for holes": {"bar": "missed, with an error in a change of 0.63 eV, where 0.5 was allowed and predicting no change gives 1.03", "least_change_taken_as_resolved": "0.65 eV"}}, "failed": {"barrier for electrons": "an error in a change of 1.63 eV, against a bar of 0.50 and 1.60 for predicting no change"}}, "known_limit": "Against 12 measured cases on GaN and SiC, ten of this method's conduction edges were within about 0.8 eV, as often high as low. MgO's was about 3 eV too low, and that of an oxide of Al and Ti 1.5 eV too high. So a change in the barrier for electrons between insulators was no better than predicting none. Where our DFT code holds a lanthanide's 4f shell in the core, it uses pslibrary's PAW files with an added f projector. That projector was set by agreement with VASP, so a repeat in VASP isn't wholly independent.", "caveats": ["The learned potential treated Sm as Y. DFT has Sm with its 4f shell in the core, so the edges leave out any 4f levels.", "By our own rule, a cell is partly crystallised if its cations' strongest Bragg peak is over half a perfect crystal's. Glassy ones have 0.15 to 0.4 of it, and some lie between.", "The hybrid's gaps of these glasses can miss those of real films by about 2 eV either way. Silica's is 9.9 eV against a measured 8.9 (Afanas'ev and Stesmans, 2000), and MgO's barriers on GaN are 2.3 eV for holes and 0.1 for electrons, against a measured 1.2 and 2.8 (Supardan and colleagues, 2019)."], "quench_ps": 13.8, "partly_crystallised": false, "density_g_cm3": 5.55, "optical_permittivity_zz": 3.624, "gap_ev": {"r2scan": 3.08, "hse06": 4.009, "dielectric_dependent_pbe0": 4.952, "dielectric_dependent_pbe0_with_vibrations": 4.779}, "cations": {"Sm": {"anions_around": 5.5, "median_bond_angstrom": 2.324}, "Sr": {"anions_around": 5.593, "median_bond_angstrom": 2.526}}, "largest_force_left_ev_angstrom": 0.044, "structure_from_learned_potential": {"lattice_angstrom": [[12.121, 0.0, 0.0], [0.0, 12.121, 0.0], [0.0, 0.0, 12.121]], "sites_fractional": [["Sm", 0.9552, 0.6567, 0.294], ["Sm", 0.4207, 0.559, 0.2116], ["Sm", 0.2152, 0.6395, 0.3638], ["Sr", 0.2256, 0.09, 0.7848], ["Sr", 0.4332, 0.3295, 0.799], ["O", 0.6468, 0.773, 0.6973], ["O", 0.3, 0.4875, 0.8908], ["Sm", 0.4379, 0.0853, 0.9817], ["O", 0.0944, 0.3961, 0.6435], ["O", 0.653, 0.9627, 0.2666], ["O", 0.3768, 0.6774, 0.0752], ["O", 0.7619, 0.5971, 0.8676], ["O", 0.2109, 0.1279, 0.5899], ["Sm", 0.1961, 0.2928, 0.5387], ["O", 0.8, 0.5968, 0.368], ["O", 0.1305, 0.7865, 0.9968], ["O", 0.9417, 0.6025, 0.1289], ["O", 0.7428, 0.4032, 0.1576], ["Sr", 0.5737, 0.3315, 0.0627], ["O", 0.8911, 0.8229, 0.2872], ["Sr", 0.2697, 0.8601, 0.112], ["O", 0.3908, 0.6081, 0.3852], ["Sm", 0.1799, 0.911, 0.3701], ["O", 0.5091, 0.406, 0.2406], ["Sr", 0.9771, 0.3156, 0.7926], ["O", 0.8544, 0.103, 0.2769], ["Sr", 0.419, 0.1299, 0.5934], ["Sr", 0.7036, 0.7668, 0.2835], ["O", 0.2337, 0.5121, 0.2016], ["O", 0.0391, 0.2779, 0.4199], ["Sr", 0.5353, 0.8191, 0.1057], ["O", 0.0708, 0.274, 0.1609], ["O", 0.1442, 0.7651, 0.2622], ["Sr", 0.3483, 0.1405, 0.2485], ["O", 0.5416, 0.7648, 0.9223], ["Sr", 0.9134, 0.3772, 0.0631], ["Sr", 0.4546, 0.3659, 0.4323], ["Sr", 0.4712, 0.8895, 0.7866], ["O", 0.6752, 0.8365, 0.4621], ["O", 0.3584, 0.3412, 0.6125], ["Sr", 0.0105, 0.0759, 0.5987], ["O", 0.8236, 0.4193, 0.6811], ["O", 0.4248, 0.1222, 0.7981], ["Sr", 0.7557, 0.0176, 0.1054], ["Sm", 0.7093, 0.1587, 0.8455], ["Sm", 0.7059, 0.4332, 0.815], ["Sr", 0.741, 0.2569, 0.5888], ["O", 0.8607, 0.1527, 0.7284], ["Sm", 0.7142, 0.781, 0.8653], ["O", 0.5934, 0.6245, 0.2028], ["O", 0.2706, 0.3092, 0.3678], ["Sm", 0.0236, 0.1415, 0.3017], ["O", 0.1992, 0.7647, 0.4924], ["O", 0.3486, 0.723, 0.7684], ["O", 0.7038, 0.0736, 0.4874], ["O", 0.7865, 0.3137, 0.9189], ["O", 0.3752, 0.2347, 0.0491], ["Sr", 0.9162, 0.9713, 0.8188], ["Sr", 0.677, 0.1902, 0.3221], ["Sr", 0.2216, 0.5331, 0.7186], ["O", 0.8717, 0.921, 0.5831], ["O", 0.9143, 0.6365, 0.6213], ["O", 0.4239, 0.9868, 0.1282], ["O", 0.168, 0.0368, 0.2305], ["O", 0.6202, 0.2781, 0.7436], ["Sm", 0.1923, 0.8149, 0.8345], ["Sr", 0.0302, 0.7904, 0.6055], ["Sm", 0.539, 0.9764, 0.4043], ["Sr", 0.3965, 0.7751, 0.5326], ["O", 0.5466, 0.4707, 0.9109], ["O", 0.8987, 0.7793, 0.8637], ["O", 0.104, 0.6773, 0.7619], ["Sr", 0.0979, 0.0913, 0.0415], ["O", 0.9298, 0.0101, 0.0122], ["O", 0.0253, 0.0012, 0.4196], ["O", 0.7347, 0.8047, 0.063], ["O", 0.6167, 0.137, 0.004], ["O", 0.099, 0.9392, 0.737], ["Sm", 0.8354, 0.9586, 0.3996], ["Sm", 0.4311, 0.6203, 0.9094], ["Sm", 0.6767, 0.4773, 0.2987], ["Sr", 0.2168, 0.3447, 0.0016], ["O", 0.0168, 0.4781, 0.9154], ["O", 0.363, 0.9143, 0.383], ["O", 0.6673, 0.3595, 0.432], ["O", 0.0695, 0.536, 0.3799], ["O", 0.1224, 0.2136, 0.893], ["O", 0.702, 0.9715, 0.8117], ["Sm", 0.6919, 0.9341, 0.6237], ["Sm", 0.9391, 0.6122, 0.8021], ["O", 0.488, 0.1527, 0.3949], ["Sm", 0.1355, 0.3865, 0.289], ["Sr", 0.1396, 0.5981, 0.0355], ["Sr", 0.7348, 0.6623, 0.5615], ["Sr", 0.7423, 0.5972, 0.0625], ["Sr", 0.9445, 0.8161, 0.0644], ["Sr", 0.9466, 0.4628, 0.5278], ["O", 0.3005, 0.9521, 0.9174], ["O", 0.5007, 0.948, 0.591]]}, "structure_after_r2scan": {"lattice_angstrom": [[12.218, 0.131, -0.276], [0.131, 11.859, -0.24], [-0.276, -0.24, 12.271]], "sites_fractional": [["Sm", 0.9844, 0.6857, 0.3066], ["Sm", 0.4153, 0.5377, 0.2093], ["Sm", 0.2461, 0.6785, 0.41], ["Sr", 0.2231, 0.1053, 0.776], ["Sr", 0.4189, 0.3334, 0.7991], ["O", 0.6366, 0.7487, 0.6809], ["O", 0.2906, 0.4727, 0.8808], ["Sm", 0.4359, 0.0713, 0.9857], ["O", 0.0902, 0.3728, 0.6486], ["O", 0.655, 0.956, 0.2695], ["O", 0.3638, 0.6786, 0.0829], ["O", 0.7666, 0.5964, 0.8759], ["O", 0.2159, 0.1012, 0.5699], ["Sm", 0.1974, 0.2821, 0.5264], ["O", 0.823, 0.5944, 0.3664], ["O", 0.1365, 0.8518, 0.0226], ["O", 0.9841, 0.6372, 0.1365], ["O", 0.7711, 0.3814, 0.1551], ["Sr", 0.6026, 0.3484, 0.0475], ["O", 0.8864, 0.8415, 0.2738], ["Sr", 0.2719, 0.8621, 0.1777], ["O", 0.4108, 0.5786, 0.3924], ["Sm", 0.2019, 0.9556, 0.4301], ["O", 0.5162, 0.3736, 0.2269], ["Sr", 0.9567, 0.321, 0.7874], ["O", 0.8336, 0.1229, 0.2806], ["Sr", 0.4636, 0.1458, 0.5962], ["Sr", 0.7142, 0.7543, 0.2689], ["O", 0.2374, 0.4792, 0.1555], ["O", 0.0385, 0.2937, 0.4066], ["Sr", 0.5313, 0.8053, 0.1064], ["O", 0.0727, 0.2613, 0.1555], ["O", 0.1442, 0.7845, 0.3045], ["Sr", 0.3386, 0.1791, 0.2342], ["O", 0.5263, 0.7786, 0.9188], ["Sr", 0.8978, 0.2541, 0.049], ["Sr", 0.4531, 0.3799, 0.4403], ["Sr", 0.4531, 0.8777, 0.7652], ["O", 0.6558, 0.8085, 0.4524], ["O", 0.3543, 0.341, 0.6111], ["Sr", 0.994, 0.0819, 0.6097], ["O", 0.8186, 0.4426, 0.6639], ["O", 0.4683, 0.1246, 0.802], ["Sr", 0.7417, 0.0161, 0.1122], ["Sm", 0.6647, 0.1556, 0.8293], ["Sm", 0.6869, 0.4466, 0.7917], ["Sr", 0.7426, 0.2615, 0.5757], ["O", 0.8415, 0.1547, 0.7222], ["Sm", 0.7069, 0.7803, 0.8754], ["O", 0.5907, 0.608, 0.1973], ["O", 0.2712, 0.3284, 0.364], ["Sm", 0.0165, 0.1428, 0.2938], ["O", 0.2073, 0.7978, 0.5401], ["O", 0.3329, 0.7109, 0.7757], ["O", 0.6801, 0.0746, 0.4894], ["O", 0.7567, 0.3216, 0.9053], ["O", 0.3133, 0.1977, 0.0247], ["Sr", 0.9127, 0.9963, 0.8407], ["Sr", 0.643, 0.1938, 0.3125], ["Sr", 0.2138, 0.5397, 0.7166], ["O", 0.8668, 0.9184, 0.5732], ["O", 0.9466, 0.6385, 0.623], ["O", 0.4274, 0.986, 0.1478], ["O", 0.187, 0.0469, 0.2623], ["O", 0.6021, 0.2854, 0.7029], ["Sm", 0.1866, 0.8289, 0.8506], ["Sr", 0.0287, 0.8088, 0.6109], ["Sm", 0.5182, 0.9651, 0.3832], ["Sr", 0.4886, 0.7417, 0.5214], ["O", 0.5356, 0.4678, 0.895], ["O", 0.8996, 0.7928, 0.8662], ["O", 0.1112, 0.6583, 0.8324], ["Sr", 0.1309, 0.0737, 0.0412], ["O", 0.9247, 0.0472, 0.0392], ["O", 0.0182, 0.0147, 0.4293], ["O", 0.7314, 0.8164, 0.0609], ["O", 0.6152, 0.1464, 0.0101], ["O", 0.0865, 0.9549, 0.7478], ["Sm", 0.8226, 0.9731, 0.3929], ["Sm", 0.4186, 0.6196, 0.913], ["Sm", 0.6921, 0.4726, 0.2899], ["Sr", 0.18, 0.3494, 0.9901], ["O", 0.9922, 0.4656, 0.9341], ["O", 0.3684, 0.846, 0.3713], ["O", 0.6594, 0.3655, 0.4286], ["O", 0.1014, 0.5566, 0.3994], ["O", 0.0795, 0.1911, 0.8855], ["O", 0.7011, 0.9664, 0.8059], ["Sm", 0.6888, 0.9262, 0.6175], ["Sm", 0.9375, 0.6142, 0.8037], ["O", 0.4647, 0.1491, 0.3911], ["Sm", 0.1324, 0.4053, 0.2768], ["Sr", 0.1495, 0.6174, 0.0309], ["Sr", 0.7616, 0.6461, 0.5562], ["Sr", 0.8428, 0.5322, 0.0451], ["Sr", 0.9433, 0.8343, 0.0724], ["Sr", 0.9634, 0.4628, 0.5163], ["O", 0.3122, 0.9654, 0.8829], ["O", 0.4968, 0.9442, 0.5778]]}, "run_times": ["r²SCAN and HSE06 on the channel's crystal in our DFT code (4 atoms): 11 s on 16 vCPUs (Intel Xeon).", "melt, quench and vibrations of the glass with PET-MAD, 6 runs (99 atoms): 731 to 2,179 s each on 4 vCPUs (AMD EPYC, Intel Xeon).", "r²SCAN relaxation of the glass in our DFT code, 6 runs (99 atoms): 181 to 901 s each on 16 vCPUs (Intel Xeon).", "levels of the glass in our DFT code, once with HSE06 and twice with dielectric-dependent PBE0, 6 runs (99 atoms): 535 to 1,713 s each on 16 vCPUs (Intel Xeon).", "melt and quench of the insulator on the channel with PET-MAD, 10 runs (276 atoms): 466 to 3,354 s each on 16 vCPUs (AMD EPYC, Intel Xeon).", "r²SCAN relaxation of the stack in our DFT code, 10 runs (366 atoms): 627 to 1,033 s each on 16 vCPUs (Intel Xeon)."]}